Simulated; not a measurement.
{"subject": "Segregation of Cu as an interstitial, at charge 0, to the Σ5 (210)[001] symmetric tilt boundary of Si (diamond)", "series": ["Guests as interstitials at the Σ5 (210)[001] symmetric tilt boundary of Si (diamond), in which the guest or its charge changes", "Cu as an interstitial, at charge 0, at the grain boundaries of Si (diamond), in which the boundary changes"], "method": "Plane-wave PAW r²SCAN, at a cutoff of 450 eV, with no spin–orbit coupling, zero-point energy or entropy. The periodic cell has 144 sites and one guest for every 0.99 nm² of the boundary, 10.2 Å from its images. Its size is fixed, and its second boundary is 14.6 Å away. The learned potential PET-MAD proposed forms at the boundary from 80 starts. r²SCAN relaxed 11 of those forms, mostly the likeliest to be lowest, and then 9 distortions of its lowest. The perfect crystal, in a cell of 216 sites, was searched likewise. Throughout, the perfect crystal included, the guest is an added atom. It may prefer another sort of site, which isn't compared here. A guest beside a vacancy wasn't tried, and a large one may lie lower there. Relaxations ran to 0.015 eV/Å, looser than the program's default, on 5 k-points with a Gaussian smearing of 0.01 eV. Each energy is a single point, with a search for lower electronic states, extrapolated to no smearing. The other cells' meshes are about as dense. The other methods are such single points on r²SCAN's lowest structures, scaled to their own volume of Si: HSE06 (360 eV, lengths × 0.999), DD-PBE0 (360 eV, lengths × 1.0024) and PBEsol (360 eV, lengths × 0.9978). DD-PBE0 is the dielectric-dependent hybrid, with 8.5% of exact exchange, from r²SCAN's ε∞ of the crystal. The hybrids' search is the program's lighter one, without its test of stability. Levels are one-electron energies, averaged over the k-points and counted from the perfect crystal's valence edge in the same method. Up to four near the gap are listed, if they lie in it or have a fifth of their weight near the guest. Neighbours are an element's atoms up to 1.25 times as far as its nearest. A segregation energy is a form's energy less that of the guest's lowest form in the perfect crystal, so a negative one means that the boundary binds it. Whether the guest would dissolve or precipitate isn't tested.", "known_errors": "In our tests on 11 cases in semiconductors, twice the area moved the lowest segregation energy by 0.02 eV on average (5% of the mean size, and at most 0.15 eV). Harder searches on other potentials found a form over 0.05 eV lower, in the bulk or at the boundary, in none of 20 random cases.", "lab_check": "Too few measurements could be compared to pass or fail our segregation energies in semiconductors. The mean error of r²SCAN was 0.62 eV for 3 enthalpies in polycrystalline Si (52% of their size, with all of ours too weakly bound). The median of three of our higher-energy boundaries stood for a polycrystal.", "clean_boundary": {"method": "r²SCAN", "crystal": "diamond", "sigma": 5, "disorientation_deg": 36.87, "energy_J_m2": 0.424, "excess_volume_A": 0.03, "work_of_separation_J_m2": 2.96, "roomiest_hole_radius_A": 2.53, "roomiest_hole_radius_in_the_bulk_A": 2.36, "repeat_in_coincidence_cells": 1, "found_by": "A search of 1,396 trials on interatomic potentials, ranked by the learned PET-MAD, varied the grains' slide, the boundary's number of atoms and its repeat, at the crystal's composition. r²SCAN relaxed the lowest candidates, and this is the lowest of those that ended soundly, or the simplest that ties with it."}, "gap_of_the_perfect_crystal_eV": {"r²SCAN": 0.77, "HSE06": 1.14, "DD-PBE0": 0.99, "PBEsol": 0.47}, "doubts": ["Some of these results are doubtful; see the notes after them."], "in_the_perfect_crystal": [{"form": "interstitial", "r²SCAN": {"nearest_site_of_the_clean_cell_A": 2.35, "guest_to_neighbours_A": {"Si": [2.42, 2.42, 2.42, 2.42, 2.73, 2.73, 2.73, 2.74, 2.74, 2.74]}, "guest_Voronoi_volume_A3": 15.1, "largest_move_of_the_host_A": 0.06, "guest_Bader_charge_e": 0.1, "cell_moment_muB": 0.01, "levels": [{"eV": 0.78, "filling": 0.5, "share_on_the_guest": 0.08, "share_within_3.2_A": 0.24}]}, "HSE06": {"levels": [{"eV": 1.13, "filling": 0.8, "share_on_the_guest": 0.08, "share_within_3.2_A": 0.24}, {"eV": 1.19, "filling": 0.2, "share_on_the_guest": 0.07, "share_within_3.2_A": 0.2}]}}], "at_the_boundary": [{"form": "interstitial, on the plane", "such_places_per_nm2": 3.02, "r²SCAN": {"nearest_site_of_the_clean_cell_A": 2.49, "guest_to_neighbours_A": {"Si": [2.5, 2.52, 2.52, 2.57, 2.59, 2.59, 2.6]}, "guest_Voronoi_volume_A3": 17.8, "largest_move_of_the_host_A": 0.06, "guest_Bader_charge_e": 0.11, "levels": [{"eV": 0.9, "filling": 0.4, "share_on_the_guest": 0.08, "share_within_3.2_A": 0.23}], "segregation_energy_eV": -0.43}, "HSE06": {"levels": [{"eV": 1.26, "filling": 0.4, "share_on_the_guest": 0.07, "share_within_3.2_A": 0.23}]}}, {"form": "interstitial, 1.6 Å from the plane", "such_places_per_nm2": 6.04, "r²SCAN": {"nearest_site_of_the_clean_cell_A": 2.39, "guest_to_neighbours_A": {"Si": [2.43, 2.47, 2.47, 2.51, 2.51, 2.53, 2.93, 2.95, 2.99]}, "guest_Voronoi_volume_A3": 16.9, "largest_move_of_the_host_A": 0.13, "guest_Bader_charge_e": 0.03, "cell_moment_muB": 0.2, "levels": [{"eV": 0.82, "filling": 0.6, "share_on_the_guest": 0.12, "share_within_3.2_A": 0.33}, {"eV": 0.86, "filling": 0.4, "share_on_the_guest": 0.11, "share_within_3.2_A": 0.32}], "segregation_energy_eV": -0.37}}, {"form": "interstitial, on the plane", "such_places_per_nm2": 3.02, "r²SCAN": {"nearest_site_of_the_clean_cell_A": 2.32, "guest_to_neighbours_A": {"Si": [2.38, 2.39, 2.51, 2.53, 2.6, 2.61, 2.82, 2.86]}, "guest_Voronoi_volume_A3": 16.9, "largest_move_of_the_host_A": 0.07, "guest_Bader_charge_e": 0.05, "cell_moment_muB": 0.2, "levels": [{"eV": 0.81, "filling": 0.6, "share_on_the_guest": 0.1, "share_within_3.2_A": 0.34}, {"eV": 0.84, "filling": 0.4, "share_on_the_guest": 0.09, "share_within_3.2_A": 0.33}], "segregation_energy_eV": -0.28}}, {"form": "interstitial, 3.0 Å from the plane", "such_places_per_nm2": 6.04, "r²SCAN": {"nearest_site_of_the_clean_cell_A": 2.3, "guest_to_neighbours_A": {"Si": [2.4, 2.43, 2.44, 2.45, 2.53, 2.65, 2.69, 2.81, 2.81, 2.87]}, "guest_Voronoi_volume_A3": 14.9, "largest_move_of_the_host_A": 0.1, "guest_Bader_charge_e": 0.07, "cell_moment_muB": 0.17, "levels": [{"eV": 0.92, "filling": 0.6, "share_on_the_guest": 0.09, "share_within_3.2_A": 0.29}, {"eV": 0.93, "filling": 0.4, "share_on_the_guest": 0.08, "share_within_3.2_A": 0.28}], "segregation_energy_eV": -0.03}}, {"form": "interstitial, 2.5 Å from the plane", "such_places_per_nm2": 6.04, "r²SCAN": {"nearest_site_of_the_clean_cell_A": 2.26, "guest_to_neighbours_A": {"Si": [2.36, 2.4, 2.42, 2.48, 2.59, 2.6, 2.65, 2.7, 2.89]}, "guest_Voronoi_volume_A3": 15.0, "largest_move_of_the_host_A": 0.11, "guest_Bader_charge_e": 0.08, "levels": [{"eV": 0.93, "filling": 0.4, "share_on_the_guest": 0.08, "share_within_3.2_A": 0.28}], "segregation_energy_eV": -0.02}}], "lowest_form": {"segregation_energy_eV": {"r²SCAN": -0.43, "HSE06": -0.48, "DD-PBE0": -0.44, "PBEsol": -0.37}, "agreement": "The methods agree on the sign. In r²SCAN, HSE06, DD-PBE0 and PBEsol the boundary binds the guest. They span 0.11 eV, or 23% of the largest."}, "structure": {"about": "The lowest form at the boundary, relaxed in r²SCAN, in Å, from the guest outwards. The boundary is normal to z.", "cell": [[8.166, 6.087, 0.0], [-8.166, 6.087, 0.0], [0.0, 0.0, 29.277]], "atoms": "Cu 0.00 0.00 0.00; Si -0.02 -2.50 0.01; Si 0.91 2.21 0.79; Si -0.94 2.21 -0.76; Si 2.28 0.32 1.14; Si -1.00 -1.47 -1.88; Si -2.32 0.31 -1.11; Si 0.97 -1.47 1.91; Si 3.19 0.31 -1.09; Si -3.23 0.31 1.12; Si 1.76 0.97 -2.93; Si -1.80 0.97 2.96; Si 0.40 -0.82 -3.66; Si -0.44 -0.82 3.69; Si 0.37 2.84 -2.57; Si -0.40 2.84 2.60; Si 1.81 -3.86 -0.76; Si -1.85 -3.86 0.79; Si 2.72 3.59 -0.01; Si -2.76 3.59 0.04; Si 2.33 -3.26 2.61; Si -2.37 -3.26 -2.58; Si 3.68 0.99 3.01; Si -3.71 0.98 -2.97; Si 4.47 -1.48 -1.85; Si 4.52 2.20 -0.75; Si -4.50 -1.48 1.88; Si -4.56 2.21 0.77; Si 3.08 -3.23 -2.59; Si -3.12 -3.22 2.62; Si 1.73 4.62 -1.85; Si -1.76 4.62 1.88; Si 1.71 -2.64 -4.37; Si -1.75 -2.64 4.40; Si -0.98 -0.22 -5.48; Si 0.94 -0.21 5.50; Si -2.36 1.58 -4.83; Si 2.32 1.58 4.86; Si -1.00 3.44 -4.35; Si 0.96 3.44 4.38; Si 0.46 -5.74 -1.09; Si 3.09 1.57 -4.82; Si -0.96 -5.11 -2.95; Si -3.13 1.58 4.85; Si 0.92 -5.11 2.97; Si 5.02 -0.83 3.67; Si -5.05 -0.83 -3.65; Si 3.69 -2.64 4.39; Si -3.73 -2.64 -4.36; Si 0.36 -4.51 -4.83; Si -0.40 -4.51 4.85; Si -2.34 -2.03 -6.14; Si 2.30 -2.03 6.17; Si 5.85 -0.83 -3.64; Si -5.89 -0.83 3.67; Si 4.47 -0.22 -5.46; Si -4.51 -0.22 5.49; Si 3.11 -2.03 -6.15; Si -3.15 -2.03 6.17; Si 1.74 2.19 -6.66; Si -1.77 2.19 6.69; Si 0.37 0.39 -7.31; Si -0.40 0.39 7.34; Si 0.39 4.05 -6.14; Si -0.42 4.05 6.17; Si 7.67 0.35 1.12; Si -0.99 -3.90 -6.66; Si 0.95 -3.90 6.69; Si -3.71 2.19 -6.67; Si 3.68 2.19 6.69; Si 1.73 -1.42 -7.96; Si -1.77 -1.41 7.99; Si 6.39 -0.22 5.50; Si -6.43 -0.22 -5.47; Si -3.71 -1.42 -7.95; Si 3.67 -1.42 7.98; Si -5.08 0.39 -7.31; Si 5.04 0.39 7.34; Si 0.39 -3.28 -8.47; Si -0.43 -3.28 8.50; Si -2.34 2.80 -8.48; Si 2.30 2.80 8.51; Si -0.98 0.99 -9.15; Si -0.99 4.67 -7.95; Si 0.94 0.99 9.18; Si 0.95 4.67 7.98; Si 5.81 0.38 -7.31; Si -5.85 0.39 7.33; Si 3.11 2.80 -8.47; Si -3.15 2.80 8.50; Si -2.36 -0.81 -9.79; Si 2.32 -0.80 9.82; Si 4.47 0.99 -9.15; Si -4.50 0.99 9.18; Si 3.08 -0.81 -9.79; Si -3.12 -0.80 9.82; Si -1.00 -2.67 -10.26; Si 0.97 -2.67 10.29; Si 1.72 3.42 -10.26; Si -1.76 3.42 10.28; Si 0.40 1.60 -10.98; Si 0.36 5.28 -9.79; Si -0.44 1.60 11.01; Si -0.40 5.28 9.82; Si -6.42 0.99 -9.15; Si 6.39 0.99 9.18; Si 4.44 -2.67 -10.26; Si -4.48 -2.67 10.29; Si 1.76 -0.21 -11.67; Si -1.80 -0.21 11.70; Si -5.04 1.60 -10.98; Si 5.01 1.60 11.00; Si 0.36 -2.08 -12.04; Si -3.69 -0.21 -11.67; Si -0.40 -2.08 12.07; Si 3.65 -0.21 11.70; Si 5.85 1.60 -10.98; Si -5.88 1.60 11.00; Si -2.37 4.01 -12.04; Si 2.33 4.01 12.07; Si -0.99 2.24 -12.76; Si 0.95 2.24 12.79; Si -5.09 -2.08 -12.04; Si 5.05 -2.08 12.07; Si 1.73 -3.84 -12.76; Si -1.77 -3.84 12.79; Si 4.45 2.24 -12.76; Si -2.27 0.44 -13.52; Si 7.20 -0.21 -11.67; Si 2.23 0.44 13.54; Si -4.49 2.24 12.79; Si -7.24 -0.21 11.70; Si 3.18 0.44 -13.52; Si -3.22 0.44 13.54; Si -0.93 -1.44 -13.86; Si 0.89 -1.44 13.89; Si 4.51 -1.44 -13.87; Si 0.45 -5.65 -13.52; Si -0.49 -5.64 13.54; Si -4.55 -1.44 13.89; Si 1.79 4.64 -13.86; Si -1.83 4.65 13.89; Si -0.02 3.27 -14.62; Si 2.70 -2.82 -14.63; Si -2.74 -2.82 -14.62"}, "notes_on_the_results": {"doubts": ["In DD-PBE0, in the perfect crystal and at the boundary, the program questioned a state or an energy (uneven_filling)."]}, "run_times": ["relaxations with the learned potential PET-MAD, which propose the guest's sites, 2 runs (144 to 216 atoms): 157 to 232 s each on 16 vCPUs (AMD EPYC, Intel Xeon).", "r²SCAN relaxation, 22 runs (144 to 216 atoms): 62 to 1,208 s each on 8 vCPUs (AMD EPYC).", "r²SCAN relaxation, in which at least one calculation stopped for want of memory, 9 runs: 134 to 382 s each on 8 vCPUs (AMD EPYC).", "r²SCAN relaxation, 2 runs (217 atoms): 432 to 669 s each on 16 vCPUs (AMD EPYC).", "r²SCAN relaxation, 5 runs (145 to 217 atoms): 23 to 45 s each on one H200.", "r²SCAN relaxation, 2 runs (217 atoms): 39 to 46 s each on one H100.", "r²SCAN single point, with a search for lower electronic states, in the DFT code, 2 runs (216 to 217 atoms): 15 to 20 s each on one H200.", "r²SCAN band edges of the perfect crystal (2 atoms): 3 s on 16 vCPUs (AMD EPYC).", "HSE06 stresses of the perfect crystal, for its lattice, in the DFT code (2 atoms): 7 s on 16 vCPUs (AMD EPYC).", "HSE06 single point, with a search for lower electronic states, in the DFT code, 3 runs (144 to 217 atoms): 23 to 153 s each on one H200.", "HSE06 single point, with a search for lower electronic states, in the DFT code (216 atoms): 40 s on one H100.", "HSE06 band edges of the perfect crystal (2 atoms): 5 s on 16 vCPUs (AMD EPYC).", "r²SCAN electronic permittivity of the perfect crystal (2 atoms): 3 s on 16 vCPUs (AMD EPYC).", "DD-PBE0 stresses of the perfect crystal, for its lattice, in the DFT code (2 atoms): 12 s on 16 vCPUs (AMD EPYC).", "DD-PBE0 single point, with a search for lower electronic states, in the DFT code, 4 runs (144 to 217 atoms): 23 to 33 s each on one H200.", "DD-PBE0 band edges of the perfect crystal (2 atoms): 5 s on 16 vCPUs (AMD EPYC).", "PBEsol stresses of the perfect crystal, for its lattice, in the DFT code (2 atoms): 3 s on 16 vCPUs (AMD EPYC).", "PBEsol single point, with a search for lower electronic states, in the DFT code, 2 runs (216 to 217 atoms): 14 to 17 s each on one H200.", "PBEsol band edges of the perfect crystal (2 atoms): 4 s on 16 vCPUs (AMD EPYC).", "r²SCAN single point, with a search for lower electronic states, in the DFT code, 6 runs (144 to 145 atoms): 203 to 836 s each on 8 vCPUs (AMD EPYC).", "PBEsol single point, with a search for lower electronic states, in the DFT code, 2 runs (144 to 145 atoms): 129 to 164 s each on 8 vCPUs (AMD EPYC)."]}